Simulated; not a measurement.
{"formula": "Mg3Pt2", "space_group": "P-3m1", "property": "electric field gradients and quadrupole couplings", "method": {"name": "r²SCAN", "program": "dft", "known_error": "In our tests on 74 crystals, 83 quadrupole couplings of various elements lay typically 10% from the measured ones, and within 25% four times in five, though small ones can be far off."}, "notes": ["Spin–orbit coupling is left out, which can move the gradients at and beside Pt. In our tests it moved some heavy elements' by next to nothing, and Bi's in Bi₂Se₃ by over half."], "caution": "Some of these results are doubtful; see the notes after them.", "structure": {"cell": {"a": 4.438, "c": 5.381}, "sites": [["Mg", "1a", 0, 0, 0], ["Mg", "2d", "1/3", "2/3", 0.3504], ["Pt", "2d", "1/3", "2/3", 0.8476]], "relaxed_in": "r²SCAN", "starting_structure": "a calculated one from the Alexandria database"}, "values": {"sites": null}, "ground_state": {"method": "r²SCAN", "program": "dft", "energy_above_hull_meV_per_atom": 71, "magnetic_order": "none"}, "notes_on_the_results": {"notes": ["The gradients are for atoms at rest. Vzz is the tensor's principal value of largest size, in 10²¹ V/m², and η its asymmetry. A site's number counts its element's sites in the structure's order. None is given as a value, since a gradient at Pt didn't settle.", "The gradient at Pt didn't settle, since its Vzz of about +0.60 changes by 0.32 on a coarser mesh of k-points.", "Vzz at other sites: Mg1 +2.29, Mg2 −1.45.", "At another element's site that isn't called unsure, a coarser mesh of k-points may change the gradient by up to a quarter, or by 0.04 × 10²¹ V/m² where it is small.", "The remaining notes are on the crystal's structure and ground state.", "The crystal lies 71 meV per atom above another structure of this formula, one from our own calculations in space group C2/c."]}, "run_times": {"this_property": ["r²SCAN single point with electric field gradients (5 atoms, 4,500 k-points, 800 eV cutoff): 20 s on 16 vCPUs (Intel Xeon).", "r²SCAN single point with electric field gradients (5 atoms, 2,304 k-points, 800 eV cutoff): 51 s on 4 vCPUs (Intel Xeon).", "Together these used 8.7 vCPU-minutes."]}}